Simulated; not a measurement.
{"formula": "La2MnPd4As3", "space_group": "P-4m2", "property": "Bader charges", "method": {"name": "r²SCAN, with Bader's analysis of the density", "program": "our DFT code", "known_error": "In our tests on over 100 crystals, our DFT code's and VASP's mean charges of an element differed by 0.01 e in the median, and by about 0.3 e at most, in perchlorates, where our DFT code's match a calculation with all the electrons."}, "notes": ["Sites are numbered by element in the order of the structure's list, and are given only where an element's atoms differ by 0.05 e or more.", "A Bader charge is not an oxidation state: in a salt it's usually smaller, and in an alloy it also counts how the atoms share the space.", "Our own script averages the atoms' charges, and gives any maximum of the density on a bond between two like atoms of a non-metal or metalloid to those atoms.", "Electrons between the atoms, as in an electride, count as an atom's unless the density has a maximum there.", "The remaining notes are on the crystal's structure and ground state.", "r²SCAN can give a metal moments that are too large, or that the real one lacks, and can choose the wrong order."], "values": {"mean_charges_e": {"La": 1.61, "Mn": 0.74, "Pd": -0.58, "As": -0.54}, "charges_of_unlike_sites_e": {"Pd1": -0.37, "Pd2": -0.35, "Pd3": -0.81}, "mean_basin_volumes_Å3": {"La": 21.7, "Mn": 13.8, "Pd": 19.6, "As": 20.1}}, "structure": {"cell": {"a": 4.311, "c": 10.558}, "sites": [["La", "2g", 0, 0.5, 0.2641], ["Mn", "1a", 0, 0, 0], ["Pd", "1c", 0.5, 0.5, 0.5], ["Pd", "1d", 0, 0, 0.5], ["Pd", "2g", 0, 0.5, 0.8694], ["As", "1b", 0.5, 0.5, 0], ["As", "2g", 0, 0.5, 0.6353]], "relaxed_in": "r²SCAN", "starting_structure": "a calculated one from the Alexandria database"}, "ground_state": {"method": "r²SCAN", "program": "our DFT code", "energy_above_hull_meV_per_atom": 87, "magnetic_order": "antiferromagnetic"}, "run_times": {"this_property": ["Our DFT code, r²SCAN single point with Bader charges (20 atoms, 243 k-points, spin-polarised): 62 s on 16 vCPUs (AMD EPYC)."]}}